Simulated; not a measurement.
{"formula": "BaCaPd2Ga2", "space_group": "P-3m1", "property": "optical response and colour of a metal", "method": {"name": "r²SCAN", "program": "dft", "known_error": "In our tests on 21 metals, its reflectance near 633 nm missed the measured one by 4 percentage points in the median, but by 19 to 28 in copper, TiN and AuAl₂, and in an earlier test by 38 in VN."}, "notes": ["The spectrum is that of independent particles, without local fields or spin–orbit coupling. The free electrons' damping isn't calculated, but taken as 0.1 eV. The transitions between bands are smeared by 0.1 eV, and their lifetimes, which would smooth peaks and dips, are left out.", "A reflectance is a flat surface's at normal incidence, and the colour is that of its mirror reflection in daylight. They and ε are means over polarisations. The film is free-standing and has that mean ε, and the sunlight is AM1.5G. The sphere is far smaller than the wavelength, and a value for a range is a mean over photon energy.", "The lowest plasmon is taken as the first energy at which ε₁ rises through zero with an ε₂ under 2, or under 5 if that zero is sharp. The strongest peak of energy loss can lie far higher."], "structure": {"cell": {"a": 4.449, "c": 8.323}, "sites": [["Ba", "1a", 0, 0, 0], ["Ca", "1b", 0, 0, 0.5], ["Pd", "2d", "1/3", "2/3", 0.2944], ["Ga", "2d", "1/3", "2/3", 0.7074]], "relaxed_in": "r²SCAN", "starting_structure": "a calculated one from the Alexandria database"}, "values": {"unscreened_plasma_energy_of_free_electrons_eV": 4.54, "least_unscreened_plasma_energy_over_polarisations_eV": 1.58, "polarisation_of_plasmon_and_onset": "across c", "lowest_plasmon_eV": 6.53, "interband_onset_eV": null, "reflectance_percent": {"450 nm": 52, "550 nm": 68, "633 nm": 69, "650 nm": 69}, "permittivity_at_633_nm": {"ε1": -9.5, "ε2": 8.4}, "interband_ε2": {"0.5 eV": 57, "0.75 eV": 26, "1 eV": 19, "1.25 eV": 28, "1.5 eV": 22, "2 eV": 7.8, "3 eV": 5.1, "5 eV": 4.1}, "plasmonic_quality_−ε1/ε2_at_633_nm": 1.1, "colour_CIELAB": {"L*": 86, "a*": -4, "b*": 13, "C*": 13}, "sunlight_absorbed_by_an_opaque_piece_percent": 34, "daylight_through_a_10_nm_film_percent": 46, "width_of_hyperbolic_range_eV": 0.12, "absorption_of_a_small_sphere_in_water_um2_per_um3": {"400 to 700 nm": 36, "700 to 1350 nm": 4.5}, "mean_interband_ε2_from_800_to_2500_nm": 27}, "ground_state": {"method": "r²SCAN", "program": "dft", "energy_above_hull_meV_per_atom": 55, "magnetic_order": "none"}, "notes_on_the_results": {"notes": ["The free electrons' plasma energy is 4.54 eV (5.4 across c and 1.6 along c). The plasmon is given for light polarised across c, where the crystal conducts best. With the transitions between bands, the lowest plasmon lies at 6.53 eV, where that polarisation's ε₁ rises through zero and ε₂, with the free electrons' part, is 2.2. With such a loss a zero counts only if its width is under a fifth of its energy, and this one's width is 1.27 eV. By axis, the lowest plasmons are: 6.53 eV across c and none under 8 eV (a zero at 0.16 eV is too damped) along c.", "Up to 8 eV, the mean ε₂ of the transitions between bands has a local peak of 28 at 1.3 eV. For light polarised across c, the ε₂ of the transitions between bands is already over 1 at 0.3 eV, the lowest energy that is looked at, so no onset is given. A clear window, in which it stays under 1 just above the plasmon, is looked for only where the plasmon lies under 5 eV.", "At 633 nm, by axis, ε is −16 + 6.7i across c and 2.6 + 12i along c. Depending on the polarisation, it reflects 83% across c and 41% along c, a contrast of 42 points.", "Between 0.5 and 5 eV, a small sphere of it in water absorbs with its most prominent peak at 2.68 eV, where its cross-section for each volume is 68 μm² per μm³ and ε is −3.4 + 3.1i for the polarisation that absorbs most. By 5 eV that cross-section has risen further, to 103. The sphere's plasmon needs ε₁ near −3.5 and a small ε₂.", "From 0.94 eV to 1.06 eV the crystal is hyperbolic: ε₁ is negative for one polarisation and positive for another, and in both larger in size than ε₂. The loss matters least at 1.00 eV, where ε is −30 + 23i across c and 20 + 17i along c. Its lower end is set by the positive ε₁, and just beyond it ε is 15 + 16i along c. Its upper end is set by the positive ε₁, and just beyond it ε is 23 + 23i along c."]}, "run_times": {"this_property": ["r²SCAN single point with independent-particle optics (6 atoms, 576 k-points, 104 bands, k·p interpolation between the k-points): 59 s on 4 vCPUs (AMD EPYC)."]}}